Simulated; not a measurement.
{"material": "amorphous Si₅₀Al₃₂Hf₁₈ oxynitride with 50% N", "nominal_atomic_percent": {"Al": 12.94, "Hf": 7.28, "N": 29.77, "O": 29.77, "Si": 20.23}, "how_its_cells_were_made": "The learned potential PET-MAD-S 1.6 cooled 6 melts of about 99 atoms (starting temperature 3800 to 4200 K) at 83 to 92 K/ps, with its pressure corrected to DFT's, to 45% of their starting temperature, and then to 300 K in a few ps. VASP, in r²SCAN+rVV10 without spin, then relaxed each glass's atoms and volume at 0 K. Springs kept the hot anions from pairing. So fast a quench leaves more disorder than a real glass has, and the composition may really crystallise or unmix.", "cell": "Number 6 of 6. One cell's values scatter about the glass's.", "atoms_in_the_cell": {"Al": 13, "Hf": 7, "N": 29, "O": 30, "Si": 20}, "structure": {"method": "A learned potential's quench, last relaxed in r²SCAN+rVV10 by our DFT code.", "cubic_cell_side_angstrom": 10.626, "positions_angstrom": {"Al": [[10.19, 7.08, 9.0], [8.34, 2.87, 8.08], [0.68, 9.2, 7.11], [0.53, 10.14, 1.93], [2.77, 10.29, 10.4], [7.78, 8.5, 10.48], [3.58, 9.23, 7.34], [0.09, 4.47, 2.43], [5.38, 0.13, 9.43], [0.24, 8.12, 4.08], [10.18, 0.22, 9.64], [1.65, 4.52, 7.54], [4.47, 6.51, 3.67]], "Hf": [[6.49, 4.63, 1.57], [10.04, 0.8, 5.77], [4.88, 5.51, 8.88], [3.53, 2.62, 8.93], [4.88, 9.42, 4.8], [5.42, 2.32, 3.78], [8.03, 8.91, 7.84]], "N": [[1.06, 8.31, 2.25], [7.96, 8.21, 1.61], [3.57, 5.59, 5.01], [8.25, 10.26, 6.44], [4.57, 5.26, 2.34], [3.82, 1.2, 10.53], [0.96, 4.55, 5.83], [7.88, 4.67, 8.27], [10.14, 6.13, 1.79], [0.27, 0.36, 7.89], [8.46, 7.04, 9.52], [2.1, 8.29, 7.72], [4.9, 3.1, 5.61], [5.72, 2.55, 1.53], [8.22, 4.31, 0.25], [5.25, 8.59, 6.68], [9.56, 2.12, 9.45], [3.25, 10.11, 5.67], [3.52, 4.5, 7.59], [9.83, 2.73, 6.83], [8.55, 1.29, 4.38], [5.81, 5.56, 6.68], [2.04, 10.42, 3.07], [1.57, 2.94, 8.5], [8.5, 2.09, 1.56], [0.85, 7.65, 10.19], [5.87, 0.73, 5.2], [9.87, 3.57, 3.81], [0.49, 9.56, 5.28]], "O": [[7.21, 9.57, 3.95], [7.04, 2.25, 7.16], [0.96, 5.93, 8.41], [8.92, 9.67, 9.69], [7.12, 3.37, 3.46], [7.58, 7.15, 6.67], [3.8, 8.21, 3.35], [9.22, 7.62, 3.86], [6.7, 1.19, 10.04], [9.94, 8.19, 7.63], [1.21, 1.41, 5.13], [3.3, 9.16, 0.96], [0.14, 3.44, 1.02], [4.77, 1.34, 7.85], [9.51, 10.22, 2.43], [1.84, 4.62, 3.17], [6.88, 0.04, 1.76], [4.79, 3.83, 9.81], [6.3, 5.88, 10.37], [6.5, 9.22, 9.33], [3.47, 6.69, 9.44], [2.17, 6.01, 1.14], [5.81, 7.3, 4.52], [8.68, 4.92, 5.74], [3.83, 9.89, 8.97], [1.31, 6.86, 4.53], [7.55, 5.82, 2.67], [0.93, 10.62, 0.19], [3.8, 1.72, 2.85], [3.02, 3.45, 1.07]], "Si": [[4.05, 2.17, 1.29], [7.83, 5.5, 9.77], [7.61, 5.43, 6.81], [5.63, 1.87, 6.54], [0.83, 7.0, 1.14], [10.03, 3.94, 5.5], [0.21, 2.1, 8.14], [2.99, 4.84, 1.9], [7.99, 9.65, 2.46], [8.58, 2.58, 3.27], [1.9, 5.42, 4.72], [2.66, 8.97, 2.42], [4.37, 4.62, 6.13], [5.98, 7.2, 6.12], [1.87, 10.58, 4.76], [2.01, 7.2, 8.99], [8.74, 6.9, 2.48], [9.35, 3.04, 0.37], [6.97, 1.49, 0.98], [7.5, 0.17, 5.04]]}}, "density": {"method": "The volume that VASP's r²SCAN+rVV10 gave after the learned potential's quench.", "known_error": "It was 4% from the measured density (root mean square) in 45 oxide glasses and dense films.", "g_per_cm3": 4.22}, "thermal_conductivity": {"method": "Calculated by the harmonic theory of Allen and Feldman, in r²SCAN+rVV10 without spin, by our plane-wave PAW DFT code. That relaxed the cell's atoms again at its volume, to 0.003 eV/Å, and found its force constants by perturbation theory, at 500 eV and Γ. They were interpolated to 4×4×4 wavevectors, with the long-ranged forces of the Born charges. A mode's diffusivity sums its couplings to the others by the heat flux, and we gave that sum's delta function a Gaussian's standard deviation of 1.6 meV, which is four spacings of the lower half of the modes. The modes have Bose–Einstein statistics, and the structure is frozen at every temperature. Anharmonicity, the long free paths of sound waves, any electrons' heat and a film's interfaces are left out.", "known_error": "It usually reads low, and it failed its check on films. For about 55 bulk oxide glasses at room temperature, it gave a median 0.8 of the measured value, and 0.65 to 1.1 for eight in ten. About a quarter of those were measured as diffusivities, which we multiplied by our own heat capacities. For 19 oxide and nitride films the median was 0.8 too, but that range was 0.5 to 1.6, and it predicted the changes between one laboratory's films no better than assuming none. In–Zn and In–Ga–Zn oxides read 0.45 to 0.75, and no oxide of Hf or Zr could be checked. Other temperatures are nearly unchecked, and the cold values can be much lower still, as Si₃N₄'s was at 100 K.", "at_300_k_w_per_m_k": 0.844, "along_x_y_and_z_at_300_k_w_per_m_k": [0.801, 0.837, 0.894], "by_temperature_w_per_m_k": {"100 K": 0.344, "150 K": 0.522, "200 K": 0.66, "250 K": 0.764, "300 K": 0.844, "400 K": 0.953, "500 K": 1.02, "600 K": 1.06}}, "dielectric_response": {"method": "Perturbation theory in r²SCAN+rVV10 by our DFT code, on a shifted 2×2×2 mesh, with the ions' part from the harmonic modes at Γ. One soft mode can dominate that part in a cell.", "known_error": "These weren't themselves checked against measurements. In 356 oxide cells both constants were a median 2% above those of a method in VASP, whose static constant erred by about 25% against measured oxides. That one was 1.6 to 1.8 times too high for five of nine films with much La or Zr, and only 0.4 to 0.6 of the four highest measured constants, those of Nb₂O₅, SrTa₂O₆, LaLuO₃ and a bismuth borate.", "electronic_dielectric_constant": 3.61, "static_dielectric_constant": 8.59, "mean_born_charges_e": {"Al": 2.76, "Hf": 4.3, "N": -2.41, "O": -2.0, "Si": 3.2}}, "run_times": ["r²SCAN+rVV10 relaxation, perturbation theory with a field and Allen–Feldman sums in our DFT code (99 atoms): 417 s on 16 vCPUs (AMD EPYC)."]}